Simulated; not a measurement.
{"formula": "Tl2CrF5", "space_group": "P4/mmm", "property": "relaxed structure and formation energy", "method": {"name": "r²SCAN+U (U = 1 eV on Cr)", "program": "our DFT code", "known_error": "On oxides and halides with a U in our tests, it missed measured formation enthalpies by 0.03 eV per atom and volumes by 1% on average. Its competing phases and elements may have used any of our builds. Put on one zero, their energies agreed within 0.13 meV per atom in nine of ten, but about one magnetic run in fifty ended in another state."}, "notes": ["A learned potential took the relaxation's first steps, and DFT finished it. No distortion of lower symmetry was looked for, except any that an order of spins or orbitals brings, so the crystal may be unstable against one.", "The values with spin–orbit coupling rest on a further run, with no atom moved and the spins started along c. All the others leave it out. In our tests on six compounds, our DFT code and VASP differed by 0.01 eV per atom on average in the coupling's effect on the formation energy.", "The hull is built from a list of measured and predicted phases of these elements, in the same method. Most of those were relaxed by a learned potential and then loosely by DFT, which in a few left the potential's cell as it was.", "The energies of the metals with a U, and of O₂, F₂ and Cl₂, each have a shift that is fitted to measured formation enthalpies.", "In our tests on fluorides of Cr and Co, the method favoured the metal's higher valence by about 0.2 eV per metal atom, which bears on the energy above the hull.", "A label such as F1 counts that element's sites, in the structure's order.", "The formation energy is relative to hcp Tl, Cr's fitted energy and F₂'s fitted energy.", "Our list of phases has no other structure of this formula, so none was compared.", "Its gap is called direct or indirect in the zone of the magnetic cell, which is twice as large as the crystal's primitive cell and folds its bands.", "In our tests on five chlorides and bromides, the gap in r²SCAN with a U was up to 1.5 eV too narrow. We have tested no fluoride, whose gap may be several eV too narrow.", "With spin–orbit coupling a gap in r²SCAN+U is usually too narrow, so it needn't be nearer the real one than the gap without.", "r²SCAN+U can choose the wrong magnetic order, or give one to a crystal that really has none."], "values": {"formation_energy_eV_per_atom": -2.523, "energy_above_hull_meV_per_atom": 14, "band_gap_eV": 3.11, "gap_is_direct": false, "least_direct_gap_eV": 3.18, "density_g_per_cm3": 6.14, "volume_Å3_per_atom": 18.78, "magnetic_order": "antiferromagnetic", "kind_of_order_is_decided_in_this_method": true, "net_moment_μB_per_formula_unit": 0.0, "formation_energy_with_spin_orbit_eV_per_atom": -2.472, "band_gap_with_spin_orbit_eV": 3.0, "dimensions_of_bonding": 3, "is_polar": false, "nearest_neighbours_Å": {"Cr–F": 1.9, "Tl–F": 2.95}, "neighbours": {"Tl": "10 F (8 at 2.95 and 2 at 3.12 Å)", "Cr": "6 F (4 at 1.90 and 2 at 1.93 Å) [CrF₆ octahedron]", "F1": "2 Cr at 1.93 Å (180° apart) and 4 Tl at 3.12 Å", "F2": "1 Cr at 1.90 Å and 4 Tl at 2.95 Å"}, "shortest_distances_of_other_pairs_Å": {"Tl–Cr": 3.67, "Tl–Tl": 3.87, "Cr–Cr": 3.87}, "lowest_mixture_of_other_formulas": [{"formula": "Tl3CrF6", "space_group": "P2_1/c", "share_of_atoms": 0.625, "formation_energy_eV_per_atom": -2.423, "structure_is_by_analogy": true}, {"formula": "TlCrF4", "space_group": "C2/c", "share_of_atoms": 0.375, "formation_energy_eV_per_atom": -2.726, "structure_is_by_analogy": true}], "energy_above_that_mixture_meV_per_atom": 14}, "structure": {"cell": {"a": 6.234, "c": 3.867}, "sites": [["Tl", "2e", 0, 0.5, 0.5], ["Cr", "1a", 0, 0, 0], ["F", "1b", 0, 0, 0.5], ["F", "4j", 0.2155, 0.2155, 0]], "relaxed_in": "r²SCAN+U (U = 1 eV on Cr)", "before_relaxation": {"source": "a calculated one from the Alexandria database", "space_group": "P4/mmm", "cell": {"a": 6.365, "c": 3.952}, "sites": [["Tl", "2e", 0, 0.5, 0.5], ["Cr", "1a", 0, 0, 0], ["F", "1b", 0, 0, 0.5], ["F", "4j", 0.2152, 0.2152, 0]]}}, "notes_on_the_results": {"notes": ["Through its 10 F, Tl shares faces with 6 Tl and 4 Cr, and corners with 10 Tl. Through its 6 F, Cr shares faces with 8 Tl, and corners with 2 Cr (Cr–F–Cr 180°).", "Occupations of the d shells' natural orbitals, out of 1 for each spin, with U = 1 eV on Cr: Cr, majority 0.98 × 3, 0.26, 0.22 and minority 0.21, 0.18, 0.10, 0.09 × 2."]}, "run_times": {"relaxation_and_ground_state": ["The learned potential PET-OMat, first guess at the structure, which DFT may not use (8 atoms): 9 s on 4 vCPUs (AMD EPYC).", "Our DFT code, r²SCAN+U single point, 11 runs: from 5 s (8 atoms, 48 k-points, light settings) to 17 s (16 atoms, 24 k-points, spin-polarised, light settings) on 4 vCPUs (Intel Xeon), summing to 1.9 min.", "Our DFT code, r²SCAN+U relaxation (8 atoms, 54 k-points, spin-polarised, 6 steps): 24 s on 4 vCPUs (Intel Xeon).", "Our DFT code, r²SCAN+U relaxation, 2 runs (spin-polarised): 7 s (8 atoms, 250 k-points, 2 steps) and 8 s (16 atoms, 5×5×5 k-mesh, 4 steps) on 16 vCPUs.", "Our DFT code, r²SCAN+U single point with band energies, 2 runs (16 atoms, 5×5×5 k-mesh, spin-polarised): 7 s (bands at 6 k-points) and 11 s (bands at 37 k-points) on 16 vCPUs (Intel Xeon).", "Our DFT code, r²SCAN+U single point with band energies (16 atoms, 3×3×3 k-mesh, bands at 9 k-points, spin-polarised): 18 s on 4 vCPUs (Intel Xeon).", "Our DFT code, r²SCAN+U+SOC single point with band energies, 2 runs (16 atoms, 3×3×3 k-mesh): 19 s (with a search for the band edges over many further k-points) and 21 s (bands at 9 k-points) on 16 vCPUs (Intel Xeon).", "Together these used 30 vCPU-minutes."]}}